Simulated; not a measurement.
{"formula": "Mg3Te2Se", "space_group": "Cc", "property": "point defect", "of": {"defect": "Li on Mg's site", "site": ["Mg", "4a", 0, 0.0735, 0]}, "method": {"name": "DD-RSH-CAM supercell at one k-point, with the atoms held where r²SCAN+rVV10 left them after a search in PBEsol, and corrected for its size", "program": "VASP 6.6.1, with our DFT code for the band gap and the permittivities, and pydefect 0.10.1 for the correction", "known_error": "Four deep acceptors' levels were 0.4 to 1.2 eV deeper than measured."}, "notes": ["Only the nearest neighbours are listed, so longer bonds may be left out.", "The remaining notes are on the crystal's structure and ground state.", "The gap in r²SCAN+rVV10 is typically 20 to 30% too narrow, by our tests.", "With spin–orbit coupling a gap in r²SCAN+rVV10 is usually too narrow, so it needn't be nearer the real one than the gap without."], "caution": "Some of these results are doubtful; see the notes after them.", "structure": {"cell": {"a": 7.672, "b": 13.301, "c": 7.658, "beta": 109.33}, "sites": [["Mg", "4a", 0, 0.0735, 0], ["Mg", "4a", 0.0055, 0.239, 0.5225], ["Mg", "4a", 0.0302, 0.416, 0.023], ["Te", "4a", 0.3851, 0.0843, 0.1393], ["Te", "4a", 0.3874, 0.254, 0.6392], ["Se", "4a", 0.3868, 0.4202, 0.1406]], "relaxed_in": "r²SCAN+rVV10", "starting_structure": "a calculated one from the Alexandria database"}, "values": {"host_band_gap_eV": 3.92, "stable_charges": [0, -1], "further_charges_may_be_stable": true, "transition_levels": [{"charges": "0/-1", "above_valence_band_eV": 0.86, "below_conduction_band_eV": 3.06}]}, "ground_state": {"method": "r²SCAN+rVV10", "program": "our DFT code", "energy_above_hull_meV_per_atom": 18, "magnetic_order": "none"}, "notes_on_the_results": {"notes": ["Charges from +1 to −1 were calculated, in a supercell of 48 atoms whose images lie 11.7 Å apart. There, at one mean-value k-point, away from Γ, VASP relaxed twelve defect structures with PBEsol, and then, with r²SCAN+rVV10, the best at each charge that the defect held. A relaxation stops, often at its first step in the second functional, once it is predicted to gain under 4 meV more in the first or 8 meV in the second, and that gain is counted. One that runs out of steps may have up to 50 meV left. The size correction (after Kumagai and Oba) uses a static permittivity of 7.1. Of three sites it is on the one that is lowest at a charge of −1, by 0.02 and 0.03 eV in PBEsol. Its other charges were started only there, and on another site its levels may differ.", "VASP then ran DD-RSH-CAM on three of the defect's structures and on the perfect cell, with the atoms held. Those are the states that were stable in r²SCAN or might become so, and the hybrid hasn't tested any other charge. The valence-band top is the perfect cell's highest level, moved by r²SCAN's step from its k-point to the true top, and the gap of 3.9 eV is DD-RSH-CAM's by our DFT code. These values leave out spin–orbit coupling, which narrows the ground state's gap by 0.19 eV. DD-RSH-CAM's share of exact exchange falls from 100% at short range to 21% at long range, which is the inverse of the crystal's electronic permittivity, and is half way between at 0.4 Å.", "As the Fermi level rises through the gap, the defect's charge goes from 0 to −1. (0/−1) lies 0.86 eV above the valence-band top and 3.06 eV below the conduction-band bottom. No positive state was found to be stable in the gap (but no starting structure put a second hole into the first one's distortion).", "Counting from the valence-band top, the study from r²SCAN+rVV10's energies, in HSE06's gap of 3.2 eV, has (0/−1) at 0.88 eV. That puts (0/−1) 2.33 eV below HSE06's conduction-band bottom. That study's energy at a charge of 0 isn't plain r²SCAN's, whose self-interaction tends to spread a carrier. The trapped hole's energy is taken from its orbital, as calculated in the same structure without that carrier.", "At a charge of −1, it has 2 Se at 2.55 Å and 2 Te at 2.76 Å, where Mg had 2 Se at 2.59 Å and 2 Te at 2.79 Å. At a charge of 0, with one unpaired electron and 72% of the atoms' spin on one Te, it has 2 Se at 2.48 Å and 1 Te at 2.72 Å, where Mg had 2 Se at 2.59 Å and 2 Te at 2.79 Å (of which 1 Te is now 3.47 Å away), and lies 0.4 Å off the site.", "With self-interaction taken out, the study in r²SCAN traps a hole 0.88 eV from the valence-band top, at a charge of 0. Methods can differ by half an eV or more on such a carrier, even on one structure."]}, "run_times": {"this_property": ["Our DFT code, r²SCAN DFPT permittivity and Born charges with their ground state (12 atoms, 36 k-points, further k-points of its own for the field's response): 5.5 min on 4 vCPUs (Intel Xeon Platinum 8488C).", "Our DFT code, RPA@r²SCAN dielectric matrix at one q-point with its ground state (12 atoms, 1 k-point, 1,538 empty bands, 150 eV screening cutoff): 24 s on 16 vCPUs (AMD EPYC).", "Our DFT code, DD-RSH-CAM single point (12 atoms, 3×3×3 k-mesh): 84 s on 16 vCPUs (AMD EPYC).", "Our DFT code, DD-RSH-CAM's screened stand-in single point with band energies (12 atoms, 3×3×3 k-mesh, bands at 3 k-points): 2.4 min on 16 vCPUs (AMD EPYC).", "Our DFT code, r²SCAN single point, 2 runs (12 atoms): 9 s (3×3×3 k-mesh) and 24 s (5×5×5 k-mesh) on 4 vCPUs (AMD EPYC).", "Our DFT code, r²SCAN single point with band energies (12 atoms, 3×3×3 k-mesh, bands at 72 k-points): 13 s on 16 vCPUs (AMD EPYC).", "Our DFT code, r²SCAN single point with band energies (12 atoms, 3×3×3 k-mesh, bands at 13 k-points): 17 s on 4 vCPUs (AMD EPYC).", "Our DFT code, HSE06 single point with band energies (12 atoms, 20 k-points, bands at 2 k-points): 1.7 min on 16 vCPUs (AMD EPYC).", "Our DFT code, r²SCAN single point with band energies (12 atoms, 4×4×4 k-mesh, bands at 4 k-points): 24 s on 4 vCPUs (AMD EPYC).", "Our DFT code, r²SCAN DFPT Γ-point phonons, permittivity and Born charges with their ground state (12 atoms, 3×3×3 k-mesh, further k-points of its own for the field's response): 80 s on 16 vCPUs (AMD EPYC).", "pydefect, finite-size charge corrections, 21 runs: 2 to 4 s each on 4 vCPUs (AMD EPYC), summing to 57 s.", "Its runs, timed or not, include those on the perfect crystal, and the semilocal search for the defect's structures."]}}